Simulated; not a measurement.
{"step": "CH2CHCH2O* + O* → CHCHCH2O* + OH*", "face": "Co(0001)", "about": "Part of a network of reactions for the thermal atomic layer deposition of Co on itself. The slab was cut from the crystal at rev-vdW-DF2's lattice (a = 2.478, c = 4.003 Å), and is 6.0 Å thick, with its lowest 50% of atoms held. It's a magnet in rev-vdW-DF2, with up to 1.7 μB on an atom, and the learned potentials that proposed its structures take no spin. In rev-vdW-DF2's tests of this slab with Cl, CO and an adatom, a finer k-mesh than the energies' moved an energy of adsorption by up to 0.02 eV (1.2%), a wider cell (where the site was the same) by 0.01 eV (0.7%), and more held layers by 0.02 eV (0.9%), where the percentages are of those energies' mean size. r²SCAN+rVV10 makes the clean slab a stronger magnet than rev-vdW-DF2 does (1.80 μB an atom against 1.67), and can stand apart on it: counted from CH₄ and H₂, it puts a C atom 0.67 eV higher, against at most 0.13 on the pure metals without spin.", "method": "Plane-wave PAW DFT in our DFT code. rev-vdW-DF2 made the structures and vibrations, from starts that learned potentials proposed, and r²SCAN+rVV10, optB88-vdW and RPBE are single points on those structures. optB88-vdW is close kin to rev-vdW-DF2, so their agreement shows little, and RPBE has no dispersion, so it binds large fragments too weakly. A star marks what is adsorbed. Each fragment is alone in its cell on a clean face, where a film that grows is crowded and rough. Energies are electronic, with no zero-point energy unless they say so. The slab is Co64, with its lowest 32 atoms held, in a cell of 0.85 nm² by 22.5 Å, with a dipole correction. Its k-mesh is 2×2 shifted for structures and 3×3 shifted for energies, which are extrapolated from a Gaussian smearing of 0.2 eV. Each energy had a search for lower electronic states. rev-vdW-DF2's also tested for a magnet, and the other methods have spin only where it found one. Wavenumbers are with the slab held still, so by the reduced mass the stretch of a bond to one of its atoms is too low, by up to about half where that atom is much the lighter. Reactants and products are each at their lowest found, and apart, from runs that aren't among those timed here. Atoms count as bonded within 1.22 times the sum of their covalent radii plus 0.1 Å, and hollows of different stacking aren't told apart.", "search": "The learned potential PET-MAD began 18 scans and 40 guesses with the bonds half made, and refined the lowest, which it also tried at 24 other places. Another learned potential climbed from 32 copies of the lowest tops. DFT tried 4 of the lowest paths, and a lower one may exist. Moves between sites and conformers are taken to be faster than the step. One calculator jumped between all these structures, which is the likely cause of any warning on its trajectory's energy.", "known_errors": ["Against 15 barriers of small molecules on Ru, Rh, Ir and NiAl, derived from measurements (three are those of functionals that match molecular beams, one of them RPBE), the mean absolute error was 0.41 eV (46% of the mean size) in rev-vdW-DF2, 0.50 (55%) in r²SCAN+rVV10, 0.35 (39%) in optB88-vdW and 0.16 (18%) in RPBE. On average rev-vdW-DF2 put the 7 from the gas 0.56 eV (77%) too low, the 5 splittings on the surface 0.29 eV (31%) too low and the 3 recombinations 0.28 eV (22%) too high. In rev-vdW-DF2, 29 differences between them of over 0.2 eV (0.87 on average) were 58% off, and 86% had the right sign. So rev-vdW-DF2 missed our pass mark (0.2 eV and 25%, with differences under 50% off and 85% right in sign). RPBE met it. Trends between faces are barely tested. No measured case had a halogen, a precursor or a large ligand, or was on Mo or a silicide.", "A random 162 steps were searched again on PET-MAD alone, about three times as hard and from another seed. In rev-vdW-DF2 its top was over 0.1 eV lower (about 14% of a typical barrier) in 24, and that much higher in 11. Only 10 of the lower ones were converged saddles that lead to the products, and those were at most 0.5 eV lower.", "As a test of the program alone, VASP made r²SCAN+rVV10 single points on the same structures for 1099 steps of smaller fragments without spin. Its barriers differed from our DFT code's by a mean 0.004 eV (0.6% of their mean size), and by at most 0.03."], "outcome": "The top is a saddle that was converged on DFT's forces, with a negative curvature along its mode. DFT relaxations from its two sides gave the structures before and after it. Those could stop at 0.05 eV/Å, so either may be a shelf and no true minimum.", "top_above_the_reactants_eV": {"rev-vdW-DF2": 1.22, "r²SCAN+rVV10": 1.11, "optB88-vdW": 1.27, "RPBE": 1.23, "range": "0.16 eV, 13% of their mean size (0.16 eV without RPBE)"}, "reaction_energy_eV": {"rev-vdW-DF2": 0.36, "r²SCAN+rVV10": 0.36, "optB88-vdW": 0.4, "RPBE": 0.38, "range": "0.04 eV, 11% of their mean size (0.04 eV without RPBE)", "signs": "agree"}, "rates": {"about": "By transition-state theory, at kT/h over the highest in free energy of the top and the two sides, with no tunnelling, diffusion or count of equivalent paths. Where two fragments meet, a constant is per site, and is to be multiplied by both coverages. The adsorbate's atoms vibrate harmonically on a rigid slab, with imaginary modes and those under 50 cm⁻¹ raised to that, which understates the entropy of what is loosely bound.", "°C": [200, 300, 400], "forward": {"rev-vdW-DF2_zero_point_change_to_the_top_eV": -0.14, "rev-vdW-DF2_prefactor_over_the_top_at_300_°C_per_s": "8.5e+12", "log10_rate_constant_per_s": {"rev-vdW-DF2": [1.4, 3.5, 4.9], "r²SCAN+rVV10": [2.5, 4.4, 5.7], "optB88-vdW": [0.8, 3.0, 4.5], "RPBE": [1.3, 3.4, 4.9], "range": [1.7, 1.4, 1.2], "range_without_RPBE": [1.7, 1.4, 1.2]}}, "backward": {"rev-vdW-DF2_zero_point_change_to_the_top_eV": -0.11, "rev-vdW-DF2_prefactor_over_the_top_at_300_°C_per_s": "5.6e+12", "log10_rate_constant_per_s": {"rev-vdW-DF2": [4.7, 6.1, 7.1], "r²SCAN+rVV10": [5.9, 7.1, 7.9], "optB88-vdW": [4.5, 6.0, 7.0], "RPBE": [4.9, 6.3, 7.2], "range": [1.4, 1.1, 0.9], "range_without_RPBE": [1.4, 1.1, 0.9]}}}, "in_rev-vdW-DF2": {"apart": {"CH2CHCH2O*": "C to 3 Co; C to 1 Co; O to 3 Co", "O*": "O to 3 Co", "CHCHCH2O*": "C to 3 Co; H to 1 Co; C to 1 Co; O to 2 Co", "OH*": "O to 3 Co"}, "along_the_path": {"before": {"eV_against_the_top_on_the_structures_mesh": -1.11, "parting_C1–H2_Å": 1.1, "forming_H2–O10_Å": 2.44, "bonded": "C to 1 Co (×2); O to 3 Co (×2)"}, "top": {"eV_against_the_top_on_the_structures_mesh": 0.0, "parting_C1–H2_Å": 1.53, "forming_H2–O10_Å": 1.26, "bonded": "C to 3 Co; H to 1 Co; C to 1 Co; O to 3 Co (×2)"}, "after": {"eV_against_the_top_on_the_structures_mesh": -0.66, "parting_C1–H2_Å": 3.16, "forming_H2–O10_Å": 0.97, "bonded": "C to 3 Co; H to 1 Co; C to 1 Co; O to 2 Co; O to 3 Co"}}, "at_the_top": {"bonds_to_the_slab_Å": {"C1–Co(s)": [2.03, 2.06, 2.31], "H2–Co(s)": [1.78], "C4–Co(s)": [2.09], "O9–Co(s)": [1.95, 1.97, 2.13], "O10–Co(s)": [1.92, 1.93, 2.1]}, "own_bonds_Å": {"C1–C4": 1.43, "C4–C6": 1.52, "C6–O9": 1.45}, "bader_charge_e": -1.71, "bader_charges_e": {"C1": -0.47, "C4": -0.12, "C6": 0.46, "O9": -1.06, "O10": -1.01}, "work_function_eV": {"clean": 5.21, "with_it": 4.54}, "d_band_centre_of_the_bonded_atoms_when_clean_eV": -1.39, "moment_of_the_cell_μB": {"clean": 106.89, "with_it": 106.66}, "largest_move_of_a_slab_atom_Å": 0.12, "wavenumbers_cm-1": "1559i 119 137 224 279 294 309 362 379 400 448 479 575 732 819 865 899 968 1090 1129 1184 1208 1303 1344 1430 1439 2670 2915 2970 3004", "structure_Å": "C1 0.00 0.00 1.61; H2 0.10 -1.52 1.72; H3 0.94 0.50 1.98; C4 -1.19 0.59 2.16; H5 -1.05 1.50 2.76; C6 -2.44 -0.18 2.53; H7 -3.03 0.40 3.27; H8 -2.19 -1.16 2.97; O9 -3.31 -0.43 1.39; O10 0.16 -2.74 1.38; Co(s) 0.18 -1.18 -0.03; Co(s) -1.04 0.96 0.11; Co(s) 1.42 0.92 0.04; Co(s) -2.32 -1.25 -0.06; Co(s) -3.53 0.98 0.03; Co(s) -4.79 -1.24 0.09; Co(s) -1.10 -3.38 0.08; Co(s) 1.45 -3.37 0.11"}}, "run_times": ["a search for a fragment's poses with the learned potential PET-MAD (73 atoms): 523 s on 16 vCPUs (AMD EPYC).", "a search for a step's saddles with the learned potential PET-MAD (74 atoms): 1,743 s on 16 vCPUs (AMD EPYC).", "rev-vdW-DF2 search for a saddle and its ends in our DFT code, with the learned potential PET-MAD choosing the steps, 2 runs (74 atoms): 670 to 1,849 s each on 16 vCPUs (AMD EPYC, Intel Xeon).", "rev-vdW-DF2 relaxation of a slab in our DFT code (64 atoms): 82 s on 16 vCPUs (Intel Xeon).", "rev-vdW-DF2 single point on a slab in our DFT code, with a search for lower electronic states, 3 runs (64 to 74 atoms): 138 to 405 s each on 16 vCPUs (AMD EPYC, Intel Xeon).", "r²SCAN+rVV10 single point on a slab in our DFT code, with a search for lower electronic states, 2 runs (64 to 74 atoms): 241 to 414 s each on 16 vCPUs (AMD EPYC).", "optB88-vdW single point on a slab in our DFT code, with a search for lower electronic states, 2 runs (64 to 74 atoms): 210 to 277 s each on 16 vCPUs (AMD EPYC, Intel Xeon).", "RPBE single point on a slab in our DFT code, with a search for lower electronic states, 2 runs (64 to 74 atoms): 124 to 165 s each on 16 vCPUs (AMD EPYC).", "searches for saddles and their ends with a learned potential, and not DFT (74 atoms): 12 s on one shared H100.", "rev-vdW-DF2 force constants of an adsorbate by finite differences in our DFT code, 2 runs (74 atoms): 1,244 to 1,794 s each on 16 vCPUs (Intel Xeon)."]}